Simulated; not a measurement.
{"formula": "AgZn2InTe4", "space_group": "I-42m", "property": "point defect", "of": {"defect": "Sn on In's site"}, "method": {"name": "HSE06 supercell at one k-point, with the atoms held where r²SCAN+rVV10 left them after a search in PBEsol, and corrected for its size", "program": "VASP 6.6.1, with our DFT code for the band gap and the permittivities, and pydefect 0.10.1 for the correction"}, "notes": ["Charges from +1 to −1 were calculated, in a supercell of 48 atoms whose images lie 11.7 Å apart. There, at one mean-value k-point, away from Γ, VASP relaxed ten defect structures with PBEsol, and then, with r²SCAN+rVV10, the best at each charge that the defect held. A relaxation stops, often at its first step in the second functional, once it is predicted to gain under 4 meV more in the first or 8 meV in the second, and that gain is counted. One that runs out of steps may have up to 50 meV left. The size correction (after Kumagai and Oba) uses a static permittivity of 11.1 to 11.4 by axis.", "Only the nearest neighbours are listed, so longer bonds may be left out.", "The remaining notes are on the crystal's structure and ground state.", "r²SCAN+rVV10 puts Cu's and Ag's filled d levels too high, so such a compound's gap is typically 0.6 to 1.1 eV too narrow, and can close.", "With spin–orbit coupling a gap in r²SCAN+rVV10 is usually too narrow, so it needn't be nearer the real one than the gap without."], "caution": "Some of these results are doubtful; see the notes after them.", "values": {"host_band_gap_eV": 1.53, "stable_charges": [1, 0, -1], "transition_levels": [{"charges": "+1/0", "above_valence_band_eV": 1.13, "below_conduction_band_eV": 0.4}, {"charges": "0/-1", "above_valence_band_eV": 1.42, "below_conduction_band_eV": 0.11}]}, "structure": {"cell": {"a": 6.259, "c": 12.526}, "sites": [["Ag", "2a", 0, 0, 0], ["Zn", "4d", 0, 0.5, 0.25], ["In", "2b", 0, 0, 0.5], ["Te", "8i", 0.2472, 0.2472, 0.1335]], "relaxed_in": "r²SCAN+rVV10", "starting_structure": "a calculated one from the Materials Project"}, "ground_state": {"method": "r²SCAN+rVV10", "program": "our DFT code", "energy_above_hull_meV_per_atom": 10, "magnetic_order": "none"}, "notes_on_the_results": {"notes": ["VASP then ran HSE06 on three of the defect's structures and on the perfect cell, with the atoms held. Those are the states that were stable in r²SCAN or might become so, and the hybrid hasn't tested any other charge. The valence-band top is the perfect cell's highest level, moved by r²SCAN's step from its k-point to the true top, and the gap of 1.5 eV is HSE06's by our DFT code. These values leave out spin–orbit coupling, which narrows the ground state's gap by 0.24 eV.", "As the Fermi level rises through the gap, the defect's charge goes from +1 to 0, then −1. (+1/0) lies 1.13 eV above the valence-band top and 0.40 eV below the conduction-band bottom. (0/−1) lies 1.42 eV above the valence-band top and 0.11 eV below the conduction-band bottom.", "Counting from the valence-band top, the study from r²SCAN+rVV10's energies, in the same gap, has (+1/0) at 0.99 eV; (0/−1) at 1.33 eV.", "At a charge of +1, it has 4 Te at 2.79 Å, where In had 4 Te at 2.79 Å. At a charge of 0, with one unpaired electron and 86% of the atoms' spin on one Sn and four Te, it has 4 Te at 2.89 Å, where In had 4 Te at 2.79 Å. At a charge of −1, it has 4 Te at 3.00 to 3.03 Å, where In had 4 Te at 2.79 Å, and lies 0.3 Å off the site.", "The level (0/−1) lies so near the conduction-band bottom that the charge −1 may not be stable."], "on_the_method": {"known_error": "Twenty donors' levels were 0.13 eV from measured ones on average, but the eight deeper than 0.1 eV were 0.3 off and the worst 1.2."}}, "run_times": {"this_property": ["Our DFT code, r²SCAN single point, 2 runs (8 atoms): 7 s (36 k-points) and 28 s (147 k-points) on 4 vCPUs.", "Our DFT code, r²SCAN single point with band energies, 2 runs (8 atoms, 36 k-points): 11 s (bands at 10 k-points) and 14 s (bands at 39 k-points) on 4 vCPUs (Intel Xeon 6975P-C).", "Our DFT code, HSE06 single point with band energies (8 atoms, 75 k-points, bands at 3 k-points): 88 s on 16 vCPUs (AMD EPYC).", "Our DFT code, r²SCAN single point with band energies (8 atoms, 75 k-points, bands at 4 k-points): 11 s on 4 vCPUs (AMD EPYC).", "Our DFT code, r²SCAN DFPT Γ-point phonons, permittivity and Born charges with their ground state (8 atoms, 5×5×5 k-mesh, 7×7×7 k-mesh for the density and further k-points of its own for the field's response): 1.7 min on 16 vCPUs (AMD EPYC).", "pydefect, finite-size charge corrections, 16 runs: 2 to 3 s each on 4 vCPUs (AMD EPYC), summing to 44 s.", "Its runs, timed or not, include those on the perfect crystal, and the semilocal search for the defect's structures."]}}